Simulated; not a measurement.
{"formula": "CsMoO3(IO3)", "space_group": "Pna2_1", "property": "Pockels effect", "method": {"name": "r²SCAN perturbation theory for χ⁽²⁾, the Raman tensors, the Born charges and the vibrations at Γ, in a clamped cell at 0 K and at low optical frequency", "program": "The DFT code, with our own scripts for combining those by Veithen, Gonze and Ghosez's formula", "known_error": "In our tests on ten bulk crystals with gaps over 1.5 eV in r²SCAN, a main entry was typically 16% from the measured one and 0.6 to 1.3 times it, but three or four times off against films of AlN and GaN, and other entries were rougher."}, "notes": ["r is in Voigt's notation, with x, y and z along a, b and c. Symmetry gives the entries that aren't listed, and all change sign in the inverted crystal.", "Each largest value is over all polarisations of the light and directions of the field. The field's sense, which isn't given, is the one that makes r positive, and its parts' signs follow that.", "A field E changes the refractive index n by −n³rE/2.", "The values leave out spin–orbit coupling.", "The remaining notes are on the crystal's structure and ground state.", "The gap in r²SCAN is typically 20 to 30% too narrow, by our tests."], "structure": {"cell": {"a": 7.926, "b": 10.492, "c": 7.44}, "sites": [["Cs", "4a", 0.0151, 0.1225, 0], ["Mo", "4a", 0.0063, 0.4718, 0.2302], ["I", "4a", 0.2255, 0.7393, 0.0571], ["O", "4a", 0.0569, 0.51, 0.9683], ["O", "4a", 0.0727, 0.1582, 0.5457], ["O", "4a", 0.1385, 0.6425, 0.671], ["O", "4a", 0.1399, 0.6546, 0.2544], ["O", "4a", 0.1896, 0.3862, 0.2619], ["O", "4a", 0.2165, 0.3835, 0.6767]], "relaxed_in": "r²SCAN", "starting_structure": "a measured one from the Crystallography Open Database"}, "values": {"largest_r_pm_per_V": 35.1, "largest_n3r_pm_per_V": 273, "largest_n3r_over_the_permittivity_along_the_field_pm_per_V": 14.4, "of_the_largest_r": {"light_polarised": "along c", "field": "along c", "electrons_part_pm_per_V": 3.3, "ions_part_pm_per_V": 31.8, "clamped_permittivity_along_the_field": 19.2, "vibrations_that_give_most": [{"frequency_cm-1": 191, "part_pm_per_V": 6.39, "kinetic_energy": "77% on O and 18% on Mo"}, {"frequency_cm-1": 318, "part_pm_per_V": 5.07, "kinetic_energy": "88% on O"}, {"frequency_cm-1": 597, "part_pm_per_V": 4.3, "kinetic_energy": "97% on O"}]}, "of_the_largest_n3r_over_the_permittivity": {"light_polarised": "at θ = 4° from z and φ = 90° from x", "field": "at θ = 30° from z and φ = 90° from x", "refractive_index": 1.981, "r_pm_per_V": 30.6, "electrons_part_pm_per_V": 2.94, "ions_part_pm_per_V": 27.6, "clamped_permittivity_along_the_field": 16.6, "vibrations_that_give_most": [{"frequency_cm-1": 191, "part_pm_per_V": 5.52, "kinetic_energy": "77% on O and 18% on Mo"}, {"frequency_cm-1": 318, "part_pm_per_V": 4.39, "kinetic_energy": "88% on O"}]}, "r_pm_per_V": {"r33": 35.1, "r42": 4.22, "r23": 3.02, "r51": 2.39, "r13": 0.69}, "electrons_parts_pm_per_V": {"r33": 3.3, "r42": 1.23, "r23": 1.35, "r51": 0.39, "r13": 0.4}, "ions_parts_pm_per_V": {"r33": 31.8, "r42": 2.99, "r23": 1.67, "r51": 2.0, "r13": 0.28}, "refractive_indices_for_light_polarised": {"along a": 1.956, "along b": 1.892, "along c": 1.982}}, "ground_state": {"method": "r²SCAN", "program": "dft", "energy_above_hull_meV_per_atom": 0, "magnetic_order": "none"}, "notes_on_the_results": {"notes": ["The electrons' response keeps r²SCAN's own gap, which is about 2.9 eV on its k-mesh, though a mesh can miss the band edges. The cell is clamped, as above its acoustic resonances, so the part that a piezoelectric strain adds is left out.", "The product n³r is largest for about the same light and field as r."]}, "run_times": {"this_property": ["r²SCAN DFPT Raman tensors and χ⁽²⁾ with their ground state (36 atoms, 3×3×3 k-mesh, further k-points of its own for the field's response): 11 min on 16 vCPUs (Intel Xeon).", "r²SCAN DFPT Γ-point phonons, permittivity and Born charges with their ground state (36 atoms, 24 k-points, further k-points of its own for the field's response): 6.5 min on 16 vCPUs (Intel Xeon).", "Together these used 4.6 vCPU-hours."]}}